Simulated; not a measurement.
{"series": "Monolayers of SnS's type, with Sn and X above, Pb and Se below", "what_changes": "the element X", "about": "These values are gathered from the members' own records, and the series may have further members that aren't given here. A pair of members is compared in the methods that have both. The methods disagree on it if two put it in opposite orders, each by more than any stated margin, and it's otherwise too close to tell if one is within that margin. Signs are counted likewise. A percentage is null where the mean size is within the margin. Agreement between methods doesn't show that they're right.", "quantities": [{"quantity": "the size of the polarisation along x, in pC/m", "methods_and_checks": ["Plane-wave PAW DFT in VASP, for free-standing layers with static nuclei, each in its method's own structure. Any values in HSE06 or the RPA are instead single points on the r²SCAN+rVV10 structures. Each layer's type of structure is assumed, and it may never have been made in that form. The layer has two puckered planes, in a rectangular cell of 4 atoms. Its polar shift is the metals' along x (armchair), against the chalcogens that they face across the layer. The barrier is the top of the path over the polar form, with that form's lattice held. A free lattice could instead turn its polar axis by way of the form with the shift along the diagonal, which lies far lower. Polarisations, energies and gaps weren't checked against measurements. r²SCAN+rVV10's polar displacements are 21% off those measured in bulk crystals."], "members": [{"member": "PbSnSSe (Sn and S above, Pb and Se below)", "note": "In r²SCAN+rVV10 another form lies lower.", "r²SCAN+rVV10": 243.0, "r²SCAN": 267.0, "PBEsol": 182.0, "LDA": 179.0, "HSE06": 241.0}, {"member": "PbSnSeTe (Sn and Te above, Pb and Se below)", "note": "In r²SCAN+rVV10 and r²SCAN its energies are single points with 20×20 k-points, which is finer than in most cases.", "r²SCAN+rVV10": 124.0, "r²SCAN": 181.0, "HSE06": 121.0, "PBEsol": 0.0, "LDA": 0.0}, {"member": "PbSnSe₂ (Sn and Se above, Pb and Se below)", "note": "In PBEsol its energies are single points with 20×20 k-points, which is finer than in most cases.", "r²SCAN+rVV10": 187.0, "r²SCAN": 221.0, "PBEsol": 59.0, "HSE06": 184.0, "LDA": 0.0}], "agreement": {"margin": 2.0, "all methods": {"on_each_member's_sign": {"agree": 1, "disagree": 0, "too_close_to_tell": 2}, "on_each_pair's_order": {"agree": 2, "disagree": 0, "too_close_to_tell": 1}}, "r²SCAN against r²SCAN+rVV10": {"on_each_member's_sign": {"agree": 3, "disagree": 0}, "on_each_pair's_order": {"agree": 3, "disagree": 0}, "mean_difference": 38.3, "mean_absolute_difference_as_percent_of_the_mean_size": 20.8, "mean_absolute_difference_in_changes_between_members_as_percent_of_their_mean_size": 27.7}, "PBEsol against r²SCAN+rVV10": {"on_each_member's_sign": {"agree": 2, "disagree": 0, "too_close_to_tell": 1}, "on_each_pair's_order": {"agree": 3, "disagree": 0}, "mean_difference": -104.0, "mean_absolute_difference_as_percent_of_the_mean_size": 56.5, "mean_absolute_difference_in_changes_between_members_as_percent_of_their_mean_size": 56.3}, "LDA against r²SCAN+rVV10": {"on_each_member's_sign": {"agree": 1, "disagree": 0, "too_close_to_tell": 2}, "on_each_pair's_order": {"agree": 2, "disagree": 0, "too_close_to_tell": 1}, "mean_difference": -125.0, "mean_absolute_difference_as_percent_of_the_mean_size": 67.7, "mean_absolute_difference_in_changes_between_members_as_percent_of_their_mean_size": 103.4}, "HSE06 against r²SCAN+rVV10": {"on_each_member's_sign": {"agree": 3, "disagree": 0}, "on_each_pair's_order": {"agree": 3, "disagree": 0}, "mean_difference": -2.67, "mean_absolute_difference_as_percent_of_the_mean_size": 1.4, "mean_absolute_difference_in_changes_between_members_as_percent_of_their_mean_size": 0.8}}}, {"quantity": "the barrier to uniform reversal with the lattice held, in meV per cell"}, {"quantity": "the energy with no polar shift over the polar form's, on that form's lattice, in meV per cell", "methods_and_checks": ["Plane-wave PAW DFT in VASP, for free-standing layers with static nuclei, each in its method's own structure. Any values in HSE06 or the RPA are instead single points on the r²SCAN+rVV10 structures. Each layer's type of structure is assumed, and it may never have been made in that form. The layer has two puckered planes, in a rectangular cell of 4 atoms. Its polar shift is the metals' along x (armchair), against the chalcogens that they face across the layer. The barrier is the top of the path over the polar form, with that form's lattice held. A free lattice could instead turn its polar axis by way of the form with the shift along the diagonal, which lies far lower. Polarisations, energies and gaps weren't checked against measurements. r²SCAN+rVV10's polar displacements are 21% off those measured in bulk crystals."], "members": [{"member": "PbSnSSe (Sn and S above, Pb and Se below)", "note": "In r²SCAN+rVV10 another form lies lower.", "r²SCAN+rVV10": 105.54, "r²SCAN": 136.97, "PBEsol": 37.07, "LDA": 30.49, "HSE06": 101.71}, {"member": "PbSnSeTe (Sn and Te above, Pb and Se below)", "note": "In r²SCAN+rVV10 and r²SCAN its energies are single points with 20×20 k-points, which is finer than in most cases.", "r²SCAN+rVV10": 2.34, "r²SCAN": 12.1, "PBEsol": 0.0, "LDA": 0.0}, {"member": "PbSnSe₂ (Sn and Se above, Pb and Se below)", "note": "In PBEsol its energies are single points with 20×20 k-points, which is finer than in most cases.", "r²SCAN+rVV10": 21.75, "r²SCAN": 39.9, "PBEsol": 0.18, "LDA": 0.01, "HSE06": 20.49}]}, {"quantity": "the polar shift along x, in Å", "methods_and_checks": ["Plane-wave PAW DFT in VASP, for free-standing layers with static nuclei, each in its method's own structure. Any values in HSE06 or the RPA are instead single points on the r²SCAN+rVV10 structures. Each layer's type of structure is assumed, and it may never have been made in that form. The layer has two puckered planes, in a rectangular cell of 4 atoms. Its polar shift is the metals' along x (armchair), against the chalcogens that they face across the layer. The barrier is the top of the path over the polar form, with that form's lattice held. A free lattice could instead turn its polar axis by way of the form with the shift along the diagonal, which lies far lower. Polarisations, energies and gaps weren't checked against measurements. r²SCAN+rVV10's polar displacements are 21% off those measured in bulk crystals."], "members": [{"member": "PbSnSSe (Sn and S above, Pb and Se below)", "note": "In r²SCAN+rVV10 another form lies lower.", "r²SCAN+rVV10": 0.323, "r²SCAN": 0.366, "PBEsol": 0.225, "LDA": 0.21}, {"member": "PbSnSeTe (Sn and Te above, Pb and Se below)", "note": "In r²SCAN+rVV10 and r²SCAN its energies are single points with 20×20 k-points, which is finer than in most cases.", "r²SCAN+rVV10": 0.137, "r²SCAN": 0.212, "PBEsol": -0.002, "LDA": -0.001}, {"member": "PbSnSe₂ (Sn and Se above, Pb and Se below)", "note": "In PBEsol its energies are single points with 20×20 k-points, which is finer than in most cases.", "r²SCAN+rVV10": 0.22, "r²SCAN": 0.275, "PBEsol": 0.062}], "agreement": {"margin": 0.01, "all methods": {"on_each_member's_sign": {"agree": 2, "disagree": 0, "too_close_to_tell": 1}, "on_each_pair's_order": {"agree": 3, "disagree": 0}}, "r²SCAN against r²SCAN+rVV10": {"on_each_member's_sign": {"agree": 3, "disagree": 0}, "on_each_pair's_order": {"agree": 3, "disagree": 0}, "mean_difference": 0.0577, "mean_absolute_difference_as_percent_of_the_mean_size": 25.4, "mean_absolute_difference_in_changes_between_members_as_percent_of_their_mean_size": 17.2}, "PBEsol against r²SCAN+rVV10": {"on_each_member's_sign": {"agree": 2, "disagree": 0, "too_close_to_tell": 1}, "on_each_pair's_order": {"agree": 3, "disagree": 0}, "mean_difference": -0.132, "mean_absolute_difference_as_percent_of_the_mean_size": 58.1, "mean_absolute_difference_in_changes_between_members_as_percent_of_their_mean_size": 32.3}, "LDA against r²SCAN+rVV10": {"on_each_member's_sign": {"agree": 1, "disagree": 0, "too_close_to_tell": 1}, "on_each_pair's_order": {"agree": 1, "disagree": 0}, "mean_difference": -0.126, "mean_absolute_difference_as_percent_of_the_mean_size": 54.6, "mean_absolute_difference_in_changes_between_members_as_percent_of_their_mean_size": 13.4}}}, {"quantity": "the gap, in eV", "methods_and_checks": ["Plane-wave PAW DFT in VASP, for free-standing layers with static nuclei, each in its method's own structure. Any values in HSE06 or the RPA are instead single points on the r²SCAN+rVV10 structures. Each layer's type of structure is assumed, and it may never have been made in that form. The layer has two puckered planes, in a rectangular cell of 4 atoms. Its polar shift is the metals' along x (armchair), against the chalcogens that they face across the layer. The barrier is the top of the path over the polar form, with that form's lattice held. A free lattice could instead turn its polar axis by way of the form with the shift along the diagonal, which lies far lower. Polarisations, energies and gaps weren't checked against measurements. r²SCAN+rVV10's polar displacements are 21% off those measured in bulk crystals."], "members": [{"member": "PbSnSSe (Sn and S above, Pb and Se below)", "note": "In r²SCAN+rVV10 another form lies lower.", "r²SCAN+rVV10": 1.669, "r²SCAN": 1.703, "PBEsol": 1.174, "LDA": 1.11, "HSE06": 1.916}, {"member": "PbSnSeTe (Sn and Te above, Pb and Se below)", "note": "In r²SCAN+rVV10 and r²SCAN its energies are single points with 20×20 k-points, which is finer than in most cases.", "r²SCAN+rVV10": 0.842, "r²SCAN": 0.952, "PBEsol": 0.556, "LDA": 0.507, "HSE06": 1.02}, {"member": "PbSnSe₂ (Sn and Se above, Pb and Se below)", "note": "In PBEsol its energies are single points with 20×20 k-points, which is finer than in most cases.", "r²SCAN+rVV10": 1.359, "r²SCAN": 1.428, "PBEsol": 0.829, "LDA": 0.76, "HSE06": 1.568}], "agreement": {"margin": 0.02, "all methods": {"on_each_member's_sign": {"agree": 3, "disagree": 0}, "on_each_pair's_order": {"agree": 3, "disagree": 0}}, "r²SCAN against r²SCAN+rVV10": {"on_each_member's_sign": {"agree": 3, "disagree": 0}, "on_each_pair's_order": {"agree": 3, "disagree": 0}, "mean_difference": 0.071, "mean_absolute_difference_as_percent_of_the_mean_size": 5.5, "mean_absolute_difference_in_changes_between_members_as_percent_of_their_mean_size": 9.2}, "PBEsol against r²SCAN+rVV10": {"on_each_member's_sign": {"agree": 3, "disagree": 0}, "on_each_pair's_order": {"agree": 3, "disagree": 0}, "mean_difference": -0.437, "mean_absolute_difference_as_percent_of_the_mean_size": 33.9, "mean_absolute_difference_in_changes_between_members_as_percent_of_their_mean_size": 29.5}, "LDA against r²SCAN+rVV10": {"on_each_member's_sign": {"agree": 3, "disagree": 0}, "on_each_pair's_order": {"agree": 3, "disagree": 0}, "mean_difference": -0.498, "mean_absolute_difference_as_percent_of_the_mean_size": 38.6, "mean_absolute_difference_in_changes_between_members_as_percent_of_their_mean_size": 31.9}, "HSE06 against r²SCAN+rVV10": {"on_each_member's_sign": {"agree": 3, "disagree": 0}, "on_each_pair's_order": {"agree": 3, "disagree": 0}, "mean_difference": 0.211, "mean_absolute_difference_as_percent_of_the_mean_size": 16.4, "mean_absolute_difference_in_changes_between_members_as_percent_of_their_mean_size": 8.3}}}]}